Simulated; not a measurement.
{"formula": "La2Pt3Ga4Sn", "space_group": "P-4m2", "property": "optical response and colour of a metal", "method": {"name": "r²SCAN", "program": "dft", "known_error": "In our tests on 21 metals, its reflectance near 633 nm missed the measured one by 4 percentage points in the median, but by 19 to 28 in copper, TiN and AuAl₂, and in an earlier test by 38 in VN."}, "notes": ["The spectrum is that of independent particles, without local fields or spin–orbit coupling. The free electrons' damping isn't calculated, but taken as 0.1 eV. The transitions between bands are smeared by 0.1 eV, and their lifetimes, which would smooth peaks and dips, are left out.", "A reflectance is a flat surface's at normal incidence, and the colour is that of its mirror reflection in daylight. They and ε are means over polarisations. The film is free-standing and has that mean ε, and the sunlight is AM1.5G. The sphere is far smaller than the wavelength, and a value for a range is a mean over photon energy.", "r²SCAN misplaces the f levels of La, so the transitions from or to them are unreliable.", "The lowest plasmon is taken as the first energy at which ε₁ rises through zero with an ε₂ under 2, or under 5 if that zero is sharp. The strongest peak of energy loss can lie far higher. Over 8 eV ε₁ often grazes zero, so the plasmon can be many eV wide, and another zero could have counted. Its energy hasn't been tested against measurement."], "values": {"unscreened_plasma_energy_of_free_electrons_eV": 4.3, "least_unscreened_plasma_energy_over_polarisations_eV": 2.44, "polarisation_of_plasmon_and_onset": "across c", "lowest_plasmon_eV": 13.77, "interband_onset_eV": null, "reflectance_percent": {"450 nm": 50, "550 nm": 50, "633 nm": 56, "650 nm": 57}, "permittivity_at_633_nm": {"ε1": -3.3, "ε2": 18}, "interband_ε2": {"0.5 eV": 63, "0.75 eV": 39, "1 eV": 29, "1.25 eV": 24, "1.5 eV": 19, "2 eV": 17, "3 eV": 11, "5 eV": 8.8}, "plasmonic_quality_−ε1/ε2_at_633_nm": 0.18, "colour_CIELAB": {"L*": 77, "a*": 3, "b*": 2, "C*": 3}, "sunlight_absorbed_by_an_opaque_piece_percent": 41, "daylight_through_a_10_nm_film_percent": 28, "width_of_hyperbolic_range_eV": 0.0, "absorption_of_a_small_sphere_in_water_um2_per_um3": {"400 to 700 nm": 18, "700 to 1350 nm": 6.1}, "mean_interband_ε2_from_800_to_2500_nm": 32}, "structure": {"cell": {"a": 4.368, "c": 10.673}, "sites": [["La", "2g", 0, 0.5, 0.2617], ["Pt", "1a", 0, 0, 0], ["Pt", "2g", 0, 0.5, 0.622], ["Ga", "1c", 0.5, 0.5, 0.5], ["Ga", "1d", 0, 0, 0.5], ["Ga", "2g", 0, 0.5, 0.8518], ["Sn", "1b", 0.5, 0.5, 0]], "relaxed_in": "r²SCAN", "starting_structure": "a calculated one from the Alexandria database"}, "ground_state": {"method": "r²SCAN", "program": "dft", "energy_above_hull_meV_per_atom": 38, "magnetic_order": "none"}, "notes_on_the_results": {"notes": ["The free electrons' plasma energy is 4.30 eV (5.0 across c and 2.4 along c). The plasmon is given for light polarised across c, where the crystal conducts best. That polarisation's ε₁ first rises through zero at 3.42 eV, but with an ε₂ of 9.9 that is too damped to count as a plasmon. The lowest zero that is sharp, or has little loss, is the plasmon at 13.77 eV.", "For light polarised across c, the ε₂ of the transitions between bands is already over 1 at 0.3 eV, the lowest energy that is looked at, so no onset is given. A clear window, in which it stays under 1 just above the plasmon, is looked for only where the plasmon lies under 5 eV.", "At 633 nm, depending on the polarisation, it reflects 55% across c and 58% along c, a contrast of 3 points.", "The absorption of a small sphere of it in water has no strong, clear peak between 0.5 and 5 eV, but rises to 58 μm² per μm³ by 5 eV. The sphere's plasmon needs ε₁ near −3.5 and a small ε₂.", "From 0.93 eV to 1.72 eV, ε₁ is negative for one polarisation and positive for another, and that is the widest of several such stretches. But to count as hyperbolic it has to be larger in size than ε₂ in both, and no such range is 0.05 eV wide. Within that stretch it comes nearest at 1.08 eV, where ε is −22 + 28i across c and 12 + 30i along c."]}, "run_times": {"this_property": ["r²SCAN single point with independent-particle optics (10 atoms, 294 k-points, 147-point k-mesh for the optics, 172 bands, k·p interpolation between the k-points): 1.9 min on 4 vCPUs (AMD EPYC)."]}}